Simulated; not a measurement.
{"formula": "CuSe2O5", "space_group": "C2/c", "property": "surface energy and band edges", "of": {"face": "(3 1 0)", "termination": "Se (out of SeO2), with 3 O at 0.75 Å, 2 O (out of SeO2) at 2.14 Å and Cu2Se2 at 2.59 Å beneath it as cut"}, "method": {"name": "r²SCAN+rVV10 on a slab", "program": "dft", "known_error": "Magnets with a gap are untested, and on ten faces of other crystals ionisation energies were on average 0.8 eV too low in r²SCAN and 0.4 eV off in HSE06, and up to 1.7 and 1.1 too low."}, "notes": ["The slab was started in the crystal's magnetic order, and no other was tried at the face.", "Layers, chains or molecules can stay where the learned potential left them, with forces under the limit, so the outer atoms' moves are unsure.", "The moments are sizes, for each element's outermost atoms, however deep those lie. Each is within a sphere whose radius is about 0.4 of its atom's shortest bond, so a change in that bond at the face changes the value by that alone.", "The cut isn't flat, but goes round some atoms.", "The cut breaks only long contacts, 5.5 Cu–O (2.69 Å) per nm², for the two new faces together.", "The slab's atoms weren't shaken in DFT, so any distortion that orders the orbitals at the face may have been missed. In our tests with a U on six faces whose ions have a choice of orbitals, shaking lowered two surface energies, by 12 and 23%.", "The slab is bare and stoichiometric. A learned potential (PET-OMat) chose its cut and starting positions, from which r²SCAN+rVV10 relaxed it, with its middle held. A reconstruction may have been missed.", "The remaining notes are on the crystal's structure and ground state.", "Without a U, the gap in r²SCAN+rVV10 of a compound with moments on an open d shell can be several times too narrow.", "r²SCAN+rVV10 can choose the wrong magnetic order, or give one to a crystal that really has none."], "values": {"surface_energy_J_per_m2": 0.35, "ionisation_energy_eV": 5.89, "electron_affinity_eV": 4.35, "gap_at_face_eV": 1.54, "tensile_surface_stress_averaged_over_directions_N_per_m": 0.1, "outer_atoms_move_out_from_slab_middle_A": {"Se": -0.05}, "moment_within_spheres_of_topmost_atoms_μB": {"Cu": 0.63}, "their_moment_within_spheres_in_the_crystal_μB": {"Cu": 0.64}}, "structure": {"cell": {"a": 12.251, "b": 4.916, "c": 7.763, "beta": 112.13}, "sites": [["Cu", "4a", 0, 0, 0], ["Se", "8f", 0.1417, 0.4395, 0.3323], ["O", "4e", 0, 0.6198, 0.25], ["O", "8f", 0.1261, 0.2307, 0.1549], ["O", "8f", 0.1268, 0.2298, 0.4937]], "relaxed_in": "r²SCAN+rVV10", "starting_structure": "a measured one from the Crystallography Open Database", "slab": {"atoms": 192, "thickness_A": 18.0, "surface_cell": {"a": 7.76, "b": 18.87, "gamma": 99.6}}}, "ground_state": {"method": "r²SCAN+rVV10", "program": "dft", "energy_above_hull_meV_per_atom": 0, "magnetic_order": "antiferromagnetic"}, "notes_on_the_results": {"notes": ["A calculation of the band edges in HSE06 failed."]}, "run_times": {"this_property": ["The learned potential PET-OMat, first guess at the structure, which DFT may not use (32 atoms): 10 s on 4 vCPUs (AMD EPYC).", "The learned potential PET-OMat, screening and relaxations of candidate slabs, 5 runs: from 7 s (at most 96 atoms) to 9.9 min (at most 96 atoms, 8 faces) on 16 vCPUs, summing to 24 min.", "r²SCAN+rVV10 relaxation in a fixed cell, 6 runs (spin-polarised, cell with vacuum): from 44 s (32 atoms, 12 k-points, 5 steps) to 4.4 min (192 atoms, 3 k-points, 4 steps) on 16 vCPUs (AMD EPYC), summing to 17 min.", "r²SCAN+rVV10 single point, 12 runs (spin-polarised): from 17 s (32 atoms, 45 k-points) to 5.1 min (192 atoms, 6 k-points, cell with vacuum) on 16 vCPUs (AMD EPYC), summing to 20 min.", "r²SCAN+rVV10 single point with band energies, 4 runs (spin-polarised): from 11 s (32 atoms, 18 k-points, bands at 1 k-point) to 8.5 min (160 atoms, 6 k-points, bands at 17 k-points, cell with vacuum) on 16 vCPUs (AMD EPYC), summing to 20 min.", "HSE06 single point with band energies (32 atoms, 18 k-points, bands at 4 k-points, spin-polarised): 2.1 min on 16 vCPUs (AMD EPYC).", "HSE06 single point (32 atoms, 6 k-points, spin-polarised, cell with vacuum): 21 min on 16 vCPUs (AMD EPYC).", "HSE06 single point (96 atoms, 2 k-points, spin-polarised, cell with vacuum): 67 min on 32 vCPUs (AMD EPYC).", "HSE06 single point, out of memory (128 atoms, 2 k-points, spin-polarised, cell with vacuum): 21 s on 16 vCPUs (AMD EPYC).", "Together these used 63 vCPU-hours.", "These runs were for 3 cuts of its faces together."]}}